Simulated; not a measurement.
{"formula": "AgAsS2", "space_group": "C2/c", "property": "orbital make-up of the electronic states", "method": {"name": "r²SCAN, with Löwdin's projections of the states", "program": "our DFT code", "known_error": "In our tests on 61 crystals, our DFT code and VASP agreed within 0.05 eV on a centre and 1 point on a share nine times in ten, but another choice of orbitals often changes a share by 10 to 60% of itself, and typically moves a centre by 0.1 eV, or by 0.3 for an early metal's d and 0.7 for a metal's p."}, "notes": ["Our DFT code projects the states on free atoms' orbitals, made orthogonal by Löwdin's method, and our own script averages over energy, so counts and shares are approximate.", "A shell's centre is the mean energy of the middle 80% of its filled states, over all its element's atoms, and its marks are the means around their 10% and 90% points. Its count includes its share of the bonds, so a formally empty shell has one too.", "Energies are from the valence-band top, and states are counted down to −12 eV, or −17 for As 4s, As 4p and S 3p. A shell may have gaps between its marks, so its centre is a mean and needn't be a level. Weight in a distant band can pull a mark far out, and the centre too.", "The shares of the highest filled and the lowest empty state are means over any states that are degenerate with them. Those within 0.3 eV can differ, since a flatter band nearby can outweigh that state.", "The rest of the states lies in shells that aren't named, such as most elements' outer s, or in no orbital, as between the atoms. Most metals' empty p shells aren't projected on, so their neighbours' counts and shares take in part of that weight.", "The remaining notes are on the crystal's structure and ground state.", "A crystal with this formula and space group has been made, but this one began from another, predicted structure, and needn't have the same arrangement of atoms.", "r²SCAN puts Cu's and Ag's filled d levels too high, so such a compound's gap is typically 0.6 to 1.1 eV too narrow, and can close."], "values": {"filled_shells": {"Ag 4d": {"electrons_per_atom": 9.8, "centre_eV": -3.1, "lower_mark_eV": -4.4, "upper_mark_eV": -1.5}, "As 4s": {"electrons_per_atom": 1.8, "centre_eV": -10.36, "lower_mark_eV": -15.2, "upper_mark_eV": -2.4}, "As 4p": {"electrons_per_atom": 2.7, "centre_eV": null, "lower_mark_eV": null, "upper_mark_eV": -1.4}, "S 3p": {"electrons_per_atom": 4.6, "centre_eV": -3.03, "lower_mark_eV": -6.3, "upper_mark_eV": -0.6}}, "shares_within_0.3_eV_of_the_valence_band_top_percent": {"S 3p": 60, "Ag 4d": 20, "As 4p": 9, "As 4s": 4, "the rest": 7}, "shares_within_0.3_eV_of_the_conduction_band_bottom_percent": {"As 4p": 46, "S 3p": 29, "As 4s": 3, "Ag 4d": 2, "the rest": 20}, "shares_of_the_highest_filled_state_percent": {"S 3p": 62, "Ag 4d": 20, "As 4p": 7, "As 4s": 6, "the rest": 6}, "shares_of_the_lowest_empty_state_percent": {"As 4p": 40, "S 3p": 32, "As 4s": 4, "Ag 4d": 1, "the rest": 23}}, "structure": {"cell": {"a": 12.725, "b": 4.518, "c": 12.698, "beta": 93.53}, "sites": [["Ag", "4a", 0, 0, 0], ["Ag", "4e", 0, 0.421, 0.25], ["As", "8f", 0.2309, 0.067, 0.8612], ["S", "8f", 0.1012, 0.36, 0.9116], ["S", "8f", 0.1548, 0.077, 0.198]], "relaxed_in": "r²SCAN", "starting_structure": "a calculated one from the Open Quantum Materials Database"}, "ground_state": {"method": "r²SCAN", "program": "our DFT code", "energy_above_hull_meV_per_atom": 0, "magnetic_order": "none"}, "notes_on_the_results": {"notes": ["Part of As 4p lies far down, among the s bands, which pull its lower mark down to −12.2 eV, and can pull its centre too, which comes out at −4.56 eV, so neither is given as a value."]}, "run_times": {"this_property": ["Our DFT code, r²SCAN single point with density of states (16 atoms, 108 k-points, 845-point k-mesh for the density of states): 46 s on 16 vCPUs (AMD EPYC)."]}}